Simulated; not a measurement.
{"step": "CH3C(O)CHC(CH2)O* → CH2C(O)CHC(CH2)O* + H*", "face": "Ru(10-11)", "about": "Part of a network of reactions for the thermal atomic layer deposition of Ru on itself. The slab was cut from the crystal at rev-vdW-DF2's lattice (a = 2.711, c = 4.276 Å), and is 6.5 Å thick, with its lowest 50% of atoms held. In rev-vdW-DF2 its surface energy is 10% above that of the lowest face that was tried, (0001). In rev-vdW-DF2's tests of this slab with Cl, CO and an adatom, a finer k-mesh than the energies' moved an energy of adsorption by up to 0.02 eV (1.0%), a wider cell (where the site was the same) by 0.008 eV (0.4%), and more held layers by 0.09 eV (4.8%), where the percentages are of those energies' mean size.", "method": "Plane-wave PAW DFT in our DFT code. rev-vdW-DF2 made the structures and vibrations, from starts that learned potentials proposed, and r²SCAN+rVV10, optB88-vdW and RPBE are single points on those structures. optB88-vdW is close kin to rev-vdW-DF2, so their agreement shows little, and RPBE has no dispersion, so it binds large fragments too weakly. A star marks what is adsorbed. Each fragment is alone in its cell on a clean face, where a film that grows is crowded and rough. Energies are electronic, with no zero-point energy unless they say so. The slab is Ru56, with its lowest 28 atoms held, in a cell of 0.93 nm² by 25 Å, with a dipole correction. Its k-mesh is 2×2 shifted for structures and 3×3 for energies, which are extrapolated from a Gaussian smearing of 0.2 eV. Each energy had a search for lower electronic states. rev-vdW-DF2's also tested for a magnet, and the other methods have spin only where it found one. Wavenumbers are with the slab held still, so by the reduced mass the stretch of a bond to one of its atoms is too low, by up to about half where that atom is much the lighter. Reactants and products are each at their lowest found, and apart, from runs that aren't among those timed here. Atoms count as bonded within 1.22 times the sum of their covalent radii plus 0.1 Å, and hollows of different stacking aren't told apart.", "search": "The learned potential PET-MAD began 18 scans and 40 guesses with the bonds half made, and refined the lowest, which it also tried at 24 other places. Another learned potential climbed from 32 copies of the lowest tops. DFT tried 3 of the lowest paths, and a lower one may exist. Moves between sites and conformers are taken to be faster than the step. One calculator jumped between all these structures, which is the likely cause of any warning on its trajectory's energy.", "known_errors": ["Against 15 barriers of small molecules on Ru, Rh, Ir and NiAl, derived from measurements (three are those of functionals that match molecular beams, one of them RPBE), the mean absolute error was 0.41 eV (46% of the mean size) in rev-vdW-DF2, 0.50 (55%) in r²SCAN+rVV10, 0.35 (39%) in optB88-vdW and 0.16 (18%) in RPBE. On average rev-vdW-DF2 put the 7 from the gas 0.56 eV (77%) too low, the 5 splittings on the surface 0.29 eV (31%) too low and the 3 recombinations 0.28 eV (22%) too high. In rev-vdW-DF2, 29 differences between them of over 0.2 eV (0.87 on average) were 58% off, and 86% had the right sign. So rev-vdW-DF2 missed our pass mark (0.2 eV and 25%, with differences under 50% off and 85% right in sign). RPBE met it. Trends between faces are barely tested. No measured case had a halogen, a precursor or a large ligand, or was on Mo or a silicide.", "A random 162 steps were searched again on PET-MAD alone, about three times as hard and from another seed. In rev-vdW-DF2 its top was over 0.1 eV lower (about 14% of a typical barrier) in 24, and that much higher in 11. Only 10 of the lower ones were converged saddles that lead to the products, and those were at most 0.5 eV lower.", "As a test of the program alone, VASP made r²SCAN+rVV10 single points on the same structures for 1099 steps of smaller fragments without spin. Its barriers differed from our DFT code's by a mean 0.004 eV (0.6% of their mean size), and by at most 0.03."], "outcome": "The top is a saddle that was converged on DFT's forces, with a negative curvature along its mode. DFT relaxations from its two sides gave the structures before and after it. Those could stop at 0.05 eV/Å, so either may be a shelf and no true minimum.", "top_above_the_reactants_eV": {"rev-vdW-DF2": 0.26, "r²SCAN+rVV10": 0.2, "optB88-vdW": 0.36, "RPBE": 0.44, "range": "0.24 eV, 76% of their mean size (0.16 eV without RPBE)"}, "reaction_energy_eV": {"rev-vdW-DF2": -0.51, "r²SCAN+rVV10": -0.65, "optB88-vdW": -0.42, "RPBE": -0.29, "range": "0.36 eV, 77% of their mean size (0.23 eV without RPBE)", "signs": "agree"}, "rates": {"about": "By transition-state theory, at kT/h over the highest in free energy of the top and the two sides, with no tunnelling, diffusion or count of equivalent paths. Where two fragments meet, a constant is per site, and is to be multiplied by both coverages. The adsorbate's atoms vibrate harmonically on a rigid slab, with imaginary modes and those under 50 cm⁻¹ raised to that, which understates the entropy of what is loosely bound.", "°C": [200, 300, 400], "forward": {"rev-vdW-DF2_zero_point_change_to_the_top_eV": -0.13, "rev-vdW-DF2_prefactor_over_the_top_at_300_°C_per_s": "4.1e+12", "log10_rate_constant_per_s": {"rev-vdW-DF2": [11.1, 11.4, 11.6], "r²SCAN+rVV10": [11.9, 12.0, 12.1], "optB88-vdW": [10.1, 10.6, 10.9], "RPBE": [9.2, 9.8, 10.3], "range": [2.7, 2.2, 1.8], "range_without_RPBE": [1.8, 1.4, 1.2]}}, "backward": {"rev-vdW-DF2_zero_point_change_to_the_top_eV": -0.01, "rev-vdW-DF2_prefactor_over_the_top_at_300_°C_per_s": "1.4e+13", "log10_rate_constant_per_s": {"rev-vdW-DF2": [5.0, 6.5, 7.5], "r²SCAN+rVV10": [4.3, 5.9, 7.0], "optB88-vdW": [4.9, 6.4, 7.4], "RPBE": [5.4, 6.8, 7.8], "range": [1.1, 0.9, 0.8], "range_without_RPBE": [0.7, 0.6, 0.5]}}}, "in_rev-vdW-DF2": {"apart": {"CH3C(O)CHC(CH2)O*": "C to 1 Ru (×4); O to 2 Ru (×2)", "CH2C(O)CHC(CH2)O*": "C to 1 Ru (×4); O to 1 Ru; O to 2 Ru", "H*": "H to 3 Ru"}, "along_the_path": {"before": {"eV_against_the_top_on_the_structures_mesh": -0.1, "parting_C9–H10_Å": 1.17, "bonded": "C to 1 Ru (×3); O to 2 Ru; H to 1 Ru; O to 1 Ru"}, "top": {"eV_against_the_top_on_the_structures_mesh": 0.0, "parting_C9–H10_Å": 1.43, "bonded": "C to 1 Ru (×4); C to 2 Ru; O to 2 Ru; H to 1 Ru; O to 1 Ru"}, "after": {"eV_against_the_top_on_the_structures_mesh": -0.68, "parting_C9–H10_Å": 2.77, "bonded": "C to 1 Ru (×4); O to 2 Ru; H to 2 Ru; O to 1 Ru"}}, "at_the_top": {"bonds_to_the_slab_Å": {"C1–Ru(s)": [2.17], "C4–Ru(s)": [2.45, 2.53], "O5–Ru(s)": [2.13, 2.15], "C6–Ru(s)": [2.14], "C8–Ru(s)": [2.5], "C9–Ru(s)": [2.31], "H10–Ru(s)": [1.7], "O13–Ru(s)": [2.02]}, "own_bonds_Å": {"C1–C4": 1.44, "C4–O5": 1.38, "C4–C6": 1.46, "C6–C8": 1.47, "C8–C9": 1.47, "C8–O13": 1.32}, "bader_charge_e": -1.11, "bader_charges_e": {"C1": -0.14, "C4": 0.44, "O5": -1.01, "C6": -0.12, "C8": 0.61, "C9": -0.11, "O13": -1.05}, "work_function_eV": {"clean": 5.2, "with_it": 4.49}, "d_band_centre_of_the_bonded_atoms_when_clean_eV": -1.38, "largest_move_of_a_slab_atom_Å": 0.14, "wavenumbers_cm-1": "786i 130 139 169 264 275 282 320 352 387 396 425 464 526 550 598 659 707 774 833 885 889 914 961 1072 1102 1115 1193 1270 1304 1358 1392 1398 1789 2991 3010 3037 3068 3110", "structure_Å": "C1 0.00 0.00 1.93; H2 -0.74 0.74 2.25; H3 0.96 0.05 2.44; C4 -0.55 -1.31 1.70; O5 -1.92 -1.38 1.54; C6 0.13 -2.60 1.85; H7 -0.49 -3.40 2.28; C8 1.58 -2.72 2.02; C9 2.20 -3.99 2.41; H10 2.71 -4.99 1.53; H11 1.51 -4.68 2.91; H12 3.13 -3.84 2.97; O13 2.33 -1.63 2.03; Ru(s) 0.14 0.02 -0.24; Ru(s) 0.12 -2.74 -0.28; Ru(s) -2.54 0.04 0.06; Ru(s) -2.54 -2.78 0.06; Ru(s) 2.40 -4.11 0.11; Ru(s) 2.49 -1.34 0.03"}}, "run_times": ["a search for a fragment's poses with the learned potential PET-MAD (69 atoms): 512 s on 16 vCPUs (AMD EPYC).", "a search for a step's saddles with the learned potential PET-MAD (69 atoms): 316 s on 16 vCPUs (AMD EPYC).", "rev-vdW-DF2 search for a saddle and its ends in our DFT code, with the learned potential PET-MAD choosing the steps (69 atoms): 1,810 s on 16 vCPUs (Intel Xeon).", "rev-vdW-DF2 relaxation of a slab in our DFT code (56 atoms): 27 s on 16 vCPUs (AMD EPYC).", "rev-vdW-DF2 single point on a slab in our DFT code, with a search for lower electronic states, 3 runs (56 to 69 atoms): 19 to 386 s each on 16 vCPUs (AMD EPYC).", "r²SCAN+rVV10 single point on a slab in our DFT code, with a search for lower electronic states, 2 runs (56 to 69 atoms): 107 to 172 s each on 16 vCPUs (AMD EPYC).", "optB88-vdW single point on a slab in our DFT code, with a search for lower electronic states, 2 runs (56 to 69 atoms): 55 to 68 s each on 16 vCPUs (AMD EPYC, Intel Xeon).", "RPBE single point on a slab in our DFT code, with a search for lower electronic states, 2 runs (56 to 69 atoms): 29 to 117 s each on 16 vCPUs (AMD EPYC, Intel Xeon).", "searches for saddles and their ends with a learned potential, and not DFT (69 atoms): 9 s on one shared H100.", "rev-vdW-DF2 force constants of an adsorbate by finite differences in our DFT code, 3 runs (69 atoms): 435 to 737 s each on 16 vCPUs (AMD EPYC, Intel Xeon)."]}